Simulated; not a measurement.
{"material": "amorphous Si₅₅B₄₅ oxide", "nominal_atomic_percent": {"B": 16.22, "O": 63.96, "Si": 19.82}, "how_its_cells_were_made": "The learned potential PET-MAD-S 1.6 cooled 6 melts of about 99 atoms (starting temperature 4300 to 4500 K) at 120 K/ps, with its pressure corrected to DFT's, to 45% of their starting temperature, and then to 300 K in a few ps. VASP, in r²SCAN+rVV10 without spin, then relaxed each glass's atoms and volume at 0 K. Springs kept the hot anions from pairing. So fast a quench leaves more disorder than a real glass has, and the composition may really crystallise or unmix.", "cell": "Number 5 of 6. One cell's values scatter about the glass's.", "atoms_in_the_cell": {"B": 16, "O": 62, "Si": 19}, "structure": {"method": "A learned potential's quench, last relaxed in r²SCAN+rVV10 by our DFT code.", "cubic_cell_side_angstrom": 11.171, "positions_angstrom": {"B": [[8.58, 10.59, 6.11], [0.67, 9.33, 0.71], [4.38, 9.65, 1.81], [1.77, 2.48, 7.93], [0.3, 9.05, 6.84], [10.66, 6.93, 7.74], [4.5, 10.7, 5.85], [5.31, 0.14, 3.45], [8.62, 0.45, 8.31], [3.9, 1.84, 6.68], [9.8, 8.54, 5.11], [3.25, 6.41, 7.33], [7.75, 3.56, 0.88], [10.43, 0.83, 0.88], [1.04, 0.09, 7.88], [0.92, 11.06, 10.44]], "O": [[5.07, 10.74, 2.24], [9.09, 8.44, 1.97], [10.7, 9.03, 11.15], [2.98, 5.72, 8.48], [4.71, 9.15, 0.6], [9.42, 7.48, 4.35], [8.87, 9.52, 5.35], [8.13, 3.27, 2.16], [3.08, 2.57, 7.5], [0.82, 8.83, 1.96], [0.84, 5.27, 4.46], [7.27, 2.76, 5.4], [7.29, 6.15, 8.61], [5.8, 4.57, 4.38], [1.03, 1.4, 7.52], [6.33, 1.05, 3.53], [2.32, 6.41, 6.33], [7.53, 0.2, 5.69], [5.99, 8.95, 9.6], [0.82, 10.3, 6.94], [9.22, 10.95, 7.26], [1.29, 4.51, 1.92], [3.4, 9.04, 2.54], [10.37, 3.67, 3.45], [4.29, 7.07, 10.23], [3.18, 4.84, 11.05], [6.91, 7.8, 6.62], [11.06, 8.63, 5.59], [1.24, 3.48, 8.71], [11.14, 0.78, 10.86], [4.88, 9.46, 6.29], [8.38, 8.57, 8.69], [9.74, 10.94, 1.4], [8.18, 2.72, 11.05], [2.27, 6.84, 1.31], [9.41, 6.88, 7.14], [3.96, 0.46, 6.74], [6.55, 7.23, 0.4], [5.24, 4.7, 9.44], [0.18, 8.13, 7.85], [7.86, 6.28, 2.55], [1.93, 7.55, 3.93], [9.98, 3.94, 9.6], [10.4, 1.99, 1.57], [5.28, 6.03, 2.31], [6.98, 4.66, 0.64], [1.54, 10.25, 0.22], [5.98, 4.58, 6.92], [4.44, 7.07, 7.21], [8.94, 1.47, 3.84], [4.71, 2.53, 5.82], [7.5, 3.53, 8.67], [10.47, 6.12, 2.4], [3.42, 5.44, 4.11], [8.08, 9.66, 11.04], [9.17, 1.58, 8.79], [0.73, 5.34, 10.66], [1.31, 10.9, 9.17], [5.24, 7.24, 4.69], [4.55, 10.99, 4.53], [0.04, 5.79, 8.2], [7.51, 11.06, 8.9]], "Si": [[0.24, 4.62, 9.28], [8.72, 2.95, 9.54], [6.5, 4.75, 8.44], [9.46, 2.55, 2.75], [5.36, 7.92, 6.17], [3.93, 5.56, 9.8], [2.13, 6.18, 4.75], [0.16, 4.89, 3.04], [5.91, 3.6, 5.65], [7.5, 1.38, 4.59], [6.68, 6.03, 1.48], [7.47, 9.58, 9.55], [9.36, 9.48, 0.79], [9.23, 7.08, 2.81], [2.15, 8.03, 2.41], [5.38, 8.07, 10.82], [7.97, 7.33, 7.74], [1.85, 5.39, 0.67], [4.96, 5.85, 3.89]]}}, "density": {"method": "The volume that VASP's r²SCAN+rVV10 gave after the learned potential's quench.", "known_error": "It was 4% from the measured density (root mean square) in 45 oxide glasses and dense films.", "g_per_cm3": 2.02}, "thermal_conductivity": {"method": "Calculated by the harmonic theory of Allen and Feldman, in r²SCAN+rVV10 without spin, by our plane-wave PAW DFT code. That relaxed the cell's atoms again at its volume, to 0.003 eV/Å, and found its force constants by perturbation theory, at 500 eV and Γ. They were interpolated to 4×4×4 wavevectors, with the long-ranged forces of the Born charges. A mode's diffusivity sums its couplings to the others by the heat flux, and we gave that sum's delta function a Gaussian's standard deviation of 1.8 meV, which is four spacings of the lower half of the modes. The modes have Bose–Einstein statistics, and the structure is frozen at every temperature. Anharmonicity, the long free paths of sound waves, any electrons' heat and a film's interfaces are left out.", "known_error": "It usually reads low, and it failed its check on films. For about 55 bulk oxide glasses at room temperature, it gave a median 0.8 of the measured value, and 0.65 to 1.1 for eight in ten. About a quarter of those were measured as diffusivities, which we multiplied by our own heat capacities. For 19 oxide and nitride films the median was 0.8 too, but that range was 0.5 to 1.6, and it predicted the changes between one laboratory's films no better than assuming none. In–Zn and In–Ga–Zn oxides read 0.45 to 0.75, and no oxide of Hf or Zr could be checked. Other temperatures are nearly unchecked, and the cold values can be much lower still, as Si₃N₄'s was at 100 K.", "at_300_k_w_per_m_k": 0.799, "along_x_y_and_z_at_300_k_w_per_m_k": [0.704, 0.879, 0.815], "by_temperature_w_per_m_k": {"100 K": 0.398, "150 K": 0.547, "200 K": 0.656, "250 K": 0.737, "300 K": 0.799, "400 K": 0.89, "500 K": 0.951, "600 K": 0.994}}, "dielectric_response": {"method": "Perturbation theory in r²SCAN+rVV10 by our DFT code, on a shifted 2×2×2 mesh, with the ions' part from the harmonic modes at Γ. One soft mode can dominate that part in a cell.", "known_error": "These weren't themselves checked against measurements. In 356 oxide cells both constants were a median 2% above those of a method in VASP, whose static constant erred by about 25% against measured oxides. That one was 1.6 to 1.8 times too high for five of nine films with much La or Zr, and only 0.4 to 0.6 of the four highest measured constants, those of Nb₂O₅, SrTa₂O₆, LaLuO₃ and a bismuth borate.", "electronic_dielectric_constant": 2.11, "static_dielectric_constant": 3.57, "mean_born_charges_e": {"B": 2.27, "O": -1.58, "Si": 3.25}}, "run_times": ["r²SCAN+rVV10 relaxation, perturbation theory with a field and Allen–Feldman sums in our DFT code (97 atoms): 416 s on 16 vCPUs (AMD EPYC)."]}